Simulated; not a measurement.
{"material": "amorphous P₀.₈Mg₀.₂O₂.₂ on monolayer MoS₂", "family": "amorphous insulators on monolayer channels", "design": {"channel": "MoS2", "host": "P", "guest": "Mg", "share": 0.2, "nitrogen": 0}, "what": "one periodic stack of amorphous P₀.₈Mg₀.₂O₂.₂ and monolayer MoS₂, with two interfaces", "formula": "Mg8Mo12H8O92P32S24", "method": "A stack is periodic, with one perfect trigonal prismatic sheet of 12 formula units between the two faces of a film of the insulator. The film was melted and quenched alone by the learned potential PET-MAD, with every mass set to 25 u, and four hydrogens on each face, which extra anions balance (two H₂O in an oxide). Restraints kept it within 21 Å, the anions apart, and each hydrogen on an anion near its face. That potential, with D3's dispersion, laid the sheet on the film and set the stack's height. Then r²SCAN+rVV10 relaxed its atoms for up to about eight steps at Γ, and r²SCAN at one other k-point lined up the sheet and the film's middle by the potentials at their atoms. The insulator's edges are medians over 5 cells of the glass alone, which PET-MAD quenched and r²SCAN relaxed. They are from PBE0 with 1/ε∞ of exact exchange, in one snapshot of PET-MAD's zero-point and 300 K vibrations. The sheet is cut from the 2H crystal, as r²SCAN+rVV10 relaxes that. Its edges are the free sheet's in HSE06, each moved as spin–orbit coupling moves r²SCAN's. The code is our DFT code, but for the crystal, the spin–orbit shifts and the glass's ε∞, which are VASP's.", "check_against_measurements": {"summary": "This method failed its check, against 20 barriers for holes by photoemission on MoS₂ and WS₂ of one or more layers. A change of insulator was 1.31 eV off (root mean square), where 0.5 was allowed and predicting no change gives 1.28. The values were 1.0 eV off, and the worst, one each of TiO₂ and ZnO, 2.5 eV. Three changes of channel on silica were 0.95 eV off, against 0.57. Six conduction edges by internal photoemission were from 0.4 eV too low to 1.4 eV too high. These figures are from before hydrogen was tethered to the anions in the melt. The channel's gap, which the barrier for electrons subtracts, is unchecked, as are the density, the permittivity and the bonds.", "properties": {}}, "caveats": ["The barriers rest on the dipoles of the film's faces, which the potential and the assumed amount of hydrogen set, and the standard errors leave that out. The potential feels no long-range field, and nothing keeps a film unpolarised. So a stack's barriers are for the film's middle, between faces whose own can differ by 2 eV. An insulator that is grown on a sheet may meet it quite differently, and its screening of the sheet's gap isn't included.", "A stack has a gap if r²SCAN gives it over 0.3 eV at its one k-point. The others are averaged in, and the mean is unsound if they are the majority.", "By our own rule, a cell is partly crystallised if its cations' strongest Bragg peak is over half a perfect crystal's. Glassy ones have 0.15 to 0.4 of it, and some lie between.", "The hybrid's gaps of these glasses can miss those of real films by about 2 eV either way. Silica's is 9.9 eV against a measured 8.9 (Afanas'ev and Stesmans, 2000).", "The quick quench leaves defects in some films, such as molecules of water, or silicon with under four anions."], "this_stack": {"electron_barrier_ev": 2.848, "hole_barrier_ev": 4.242, "r2scan_gap_at_one_k_point_ev": 2.124}, "mean_of_all_stacks": {"electron_barrier_ev": 2.869, "hole_barrier_ev": 4.214, "percent_with_a_gap": 75.0}, "partly_crystallised": false, "strongest_bragg_peak_of_the_cations": 0.213, "closest_pair_across_without_hydrogen": {"atoms": "S–O", "angstrom": 2.94}, "hydrogens_on_no_anion": 0, "oxygens_with_two_or_more_hydrogens": 1, "quench_ps": 14.7, "structure_from_learned_potential": {"lattice_angstrom": [[11.0, 0.0, 0.0], [-5.5, 9.526, 0.0], [0.0, 0.0, 26.96]], "sites_fractional": [["Mo", 0.1561, 0.6773, 0.0567], ["S", 0.8229, 0.3441, 0.9999], ["S", 0.8233, 0.3444, 0.1152], ["Mo", 0.3234, 0.0137, 0.0571], ["S", 0.9894, 0.6775, 0.9995], ["S", 0.9907, 0.6778, 0.1148], ["Mo", 0.1561, 0.1779, 0.0573], ["S", 0.8231, 0.8445, 0.9997], ["S", 0.8236, 0.8452, 0.1151], ["Mo", 0.3231, 0.5104, 0.0572], ["S", 0.9895, 0.1776, 0.9997], ["S", 0.9894, 0.1776, 0.115], ["Mo", 0.4906, 0.8451, 0.0575], ["S", 0.1561, 0.5098, 0.9995], ["S", 0.1565, 0.5113, 0.1147], ["Mo", 0.49, 0.3446, 0.0577], ["S", 0.1565, 0.012, 0.9994], ["S", 0.1566, 0.0122, 0.1151], ["Mo", 0.6574, 0.6779, 0.0576], ["S", 0.3234, 0.3441, 0.9996], ["S", 0.3222, 0.3444, 0.115], ["Mo", 0.8232, 0.011, 0.0574], ["S", 0.4909, 0.6779, 1.0], ["S", 0.49, 0.6775, 0.115], ["Mo", 0.6566, 0.1778, 0.0576], ["S", 0.3242, 0.8475, 0.0003], ["S", 0.3218, 0.8464, 0.1136], ["Mo", 0.8231, 0.5105, 0.0575], ["S", 0.4911, 0.1789, 0.9997], ["S", 0.4901, 0.1783, 0.1154], ["Mo", 0.99, 0.8449, 0.0574], ["S", 0.6571, 0.5114, 0.9999], ["S", 0.6574, 0.5117, 0.1153], ["Mo", 0.9893, 0.3437, 0.0574], ["S", 0.6568, 0.0116, 0.9998], ["S", 0.6568, 0.0114, 0.1153], ["O", 0.394, 0.2944, 0.7912], ["P", 0.1178, 0.7176, 0.7809], ["O", 0.3295, 0.9283, 0.5972], ["O", 0.9063, 0.985, 0.472], ["Mg", 0.9794, 0.6282, 0.2512], ["O", 0.0705, 0.8449, 0.6063], ["P", 0.4885, 0.6786, 0.5029], ["O", 0.3873, 0.8078, 0.2101], ["O", 0.6837, 0.9492, 0.3876], ["O", 0.3286, 0.3828, 0.8688], ["O", 0.4197, 0.5335, 0.4823], ["O", 0.7347, 0.3399, 0.547], ["O", 0.1581, 0.0818, 0.739], ["O", 0.1463, 0.6576, 0.458], ["P", 0.5485, 0.8113, 0.4057], ["P", 0.1103, 0.4361, 0.2486], ["Mg", 0.6441, 0.4328, 0.4308], ["O", 0.931, 0.0728, 0.7704], ["P", 0.4798, 0.4228, 0.7555], ["O", 0.5171, 0.9737, 0.8474], ["O", 0.7719, 0.6022, 0.3862], ["O", 0.5236, 0.5618, 0.7737], ["O", 0.3578, 0.0184, 0.4534], ["O", 0.5913, 0.7796, 0.4568], ["P", 0.6915, 0.1705, 0.6546], ["P", 0.5853, 0.2465, 0.5699], ["P", 0.6454, 0.8081, 0.5917], ["O", 0.4671, 0.3877, 0.2177], ["O", 0.126, 0.4506, 0.3089], ["O", 0.3747, 0.9825, 0.3038], ["P", 0.2081, 0.3945, 0.3417], ["O", 0.2542, 0.1024, 0.5176], ["P", 0.8149, 0.2606, 0.4375], ["O", 0.8027, 0.1787, 0.4824], ["O", 0.0308, 0.4624, 0.6938], ["O", 0.6143, 0.5538, 0.3136], ["O", 0.1656, 0.8714, 0.7617], ["O", 0.944, 0.0198, 0.3823], ["O", 0.2301, 0.303, 0.5516], ["O", 0.1684, 0.7807, 0.2585], ["P", 0.0255, 0.0233, 0.4368], ["P", 0.5321, 0.8924, 0.801], ["O", 0.3226, 0.7262, 0.904], ["O", 0.2083, 0.7502, 0.8291], ["O", 0.2369, 0.9703, 0.6782], ["O", 0.4489, 0.2842, 0.4658], ["P", 0.6403, 0.2777, 0.7436], ["P", 0.3916, 0.138, 0.4861], ["O", 0.8857, 0.5809, 0.6784], ["Mg", 0.8715, 0.0774, 0.5285], ["O", 0.2122, 0.5103, 0.5868], ["P", 0.3861, 0.7024, 0.2488], ["O", 0.8065, 0.3678, 0.7364], ["O", 0.509, 0.7685, 0.6176], ["O", 0.3986, 0.7372, 0.5194], ["O", 0.1582, 0.2797, 0.6552], ["O", 0.7386, 0.773, 0.6215], ["O", 0.8366, 0.5383, 0.3029], ["P", 0.3116, 0.2505, 0.8439], ["O", 0.3691, 0.4892, 0.3196], ["O", 0.7623, 0.5277, 0.4879], ["O", 0.4996, 0.1415, 0.5271], ["O", 0.7452, 0.0827, 0.6718], ["O", 0.1725, 0.7762, 0.3515], ["O", 0.9862, 0.2721, 0.5658], ["O", 0.9683, 0.6236, 0.7847], ["O", 0.6729, 0.8937, 0.8061], ["O", 0.4872, 0.9193, 0.7535], ["O", 0.2459, 0.1089, 0.6065], ["O", 0.7674, 0.8657, 0.2386], ["P", 0.1793, 0.1409, 0.5593], ["P", 0.5043, 0.5459, 0.3515], ["O", 0.2043, 0.5176, 0.8461], ["O", 0.5534, 0.7003, 0.3673], ["O", 0.9546, 0.4147, 0.4383], ["P", 0.118, 0.9329, 0.7168], ["O", 0.5991, 0.2065, 0.7908], ["P", 0.2173, 0.9507, 0.6174], ["P", 0.0591, 0.5163, 0.4782], ["P", 0.8206, 0.5063, 0.5343], ["O", 0.0818, 0.2943, 0.2334], ["P", 0.882, 0.4488, 0.6871], ["O", 0.2628, 0.5496, 0.2308], ["O", 0.0052, 0.4752, 0.2328], ["Mg", 0.8806, 0.729, 0.6323], ["O", 0.027, 0.0526, 0.5601], ["O", 0.6118, 0.1413, 0.6044], ["O", 0.137, 0.4382, 0.499], ["O", 0.1994, 0.6633, 0.7464], ["P", 0.7813, 0.6155, 0.3313], ["O", 0.8356, 0.588, 0.5791], ["P", 0.1332, 0.3818, 0.5566], ["O", 0.8458, 0.7719, 0.3119], ["O", 0.484, 0.4497, 0.3938], ["O", 0.2743, 0.5215, 0.7005], ["O", 0.5899, 0.19, 0.6939], ["P", 0.2359, 0.3613, 0.6976], ["O", 0.1428, 0.1751, 0.4412], ["P", 0.0824, 0.1471, 0.7712], ["O", 0.5241, 0.3195, 0.5952], ["O", 0.5149, 0.6926, 0.2472], ["O", 0.1607, 0.2468, 0.3281], ["O", 0.8621, 0.2006, 0.3913], ["P", 0.882, 0.8317, 0.2538], ["O", 0.4283, 0.732, 0.8203], ["O", 0.0726, 0.9188, 0.4281], ["P", 0.261, 0.8359, 0.3055], ["O", 0.7145, 0.9508, 0.5677], ["P", 0.8339, 0.0588, 0.3671], ["O", 0.1496, 0.1675, 0.8238], ["O", 0.1571, 0.3036, 0.7498], ["O", 0.3844, 0.3768, 0.7061], ["O", 0.3447, 0.7347, 0.2996], ["O", 0.8384, 0.0762, 0.3126], ["O", 0.8107, 0.3355, 0.646], ["O", 0.9706, 0.5165, 0.5243], ["O", 0.0169, 0.9681, 0.2572], ["O", 0.2195, 0.6938, 0.654], ["Mg", 0.309, 0.3624, 0.4439], ["P", 0.1846, 0.5947, 0.6943], ["Mg", 0.0206, 0.1346, 0.2777], ["O", 0.9731, 0.8496, 0.7002], ["O", 0.3463, 0.1598, 0.8718], ["O", 0.5994, 0.697, 0.5425], ["Mg", 0.2079, 0.8443, 0.4195], ["O", 0.5996, 0.3959, 0.7355], ["O", 0.6991, 0.2854, 0.4223], ["P", 0.2889, 0.671, 0.85], ["O", 0.8826, 0.7186, 0.223], ["O", 0.4202, 0.8175, 0.4031], ["O", 0.2174, 0.436, 0.3944], ["Mg", 0.3377, 0.7398, 0.589], ["H", 0.3083, 0.8246, 0.2181], ["H", 0.4868, 0.479, 0.2292], ["H", 0.6632, 0.7936, 0.2417], ["H", 0.4789, 0.3426, 0.2464], ["H", 0.3833, 0.8277, 0.9061], ["H", 0.2758, 0.4322, 0.8574], ["H", 0.5245, 0.0621, 0.8368], ["H", 0.7531, 0.9607, 0.7862]]}, "structure_after_r2scan": {"lattice_angstrom": [[11.0, 0.0, 0.0], [-5.5, 9.526, 0.0], [0.0, 0.0, 26.96]], "sites_fractional": [["Mo", 0.1488, 0.7088, 0.0552], ["S", 0.8149, 0.3751, 0.9983], ["S", 0.8149, 0.3753, 0.1142], ["Mo", 0.3156, 0.0442, 0.0554], ["S", 0.9816, 0.7085, 0.9977], ["S", 0.9837, 0.7091, 0.1135], ["Mo", 0.1483, 0.2091, 0.0559], ["S", 0.8158, 0.8756, 0.9981], ["S", 0.8167, 0.8759, 0.1139], ["Mo", 0.3155, 0.5421, 0.0559], ["S", 0.9815, 0.2089, 0.9981], ["S", 0.9815, 0.2083, 0.114], ["Mo", 0.4826, 0.8758, 0.0559], ["S", 0.1473, 0.54, 0.9982], ["S", 0.1491, 0.543, 0.1137], ["Mo", 0.4822, 0.3762, 0.0562], ["S", 0.1485, 0.0432, 0.9977], ["S", 0.1491, 0.0429, 0.1138], ["Mo", 0.6499, 0.7089, 0.0562], ["S", 0.3155, 0.3757, 0.9981], ["S", 0.3147, 0.3757, 0.1139], ["Mo", 0.8152, 0.042, 0.056], ["S", 0.4838, 0.7088, 0.9985], ["S", 0.483, 0.7087, 0.1136], ["Mo", 0.6482, 0.2086, 0.0562], ["S", 0.3165, 0.8776, 0.9979], ["S", 0.3147, 0.8773, 0.1126], ["Mo", 0.8154, 0.5421, 0.0561], ["S", 0.4831, 0.2107, 0.998], ["S", 0.4815, 0.2092, 0.114], ["Mo", 0.9828, 0.8759, 0.0558], ["S", 0.6491, 0.5423, 0.9982], ["S", 0.6491, 0.5423, 0.1144], ["Mo", 0.9815, 0.3751, 0.0562], ["S", 0.6489, 0.0424, 0.9981], ["S", 0.6483, 0.0416, 0.1141], ["O", 0.3973, 0.2901, 0.7891], ["P", 0.1252, 0.7104, 0.78], ["O", 0.3341, 0.922, 0.5975], ["O", 0.9072, 0.9702, 0.4731], ["Mg", 0.9716, 0.609, 0.2494], ["O", 0.0754, 0.8377, 0.6069], ["P", 0.4912, 0.6678, 0.5027], ["O", 0.3789, 0.7914, 0.2078], ["O", 0.6913, 0.9377, 0.3887], ["O", 0.3397, 0.3725, 0.8695], ["O", 0.422, 0.5209, 0.4838], ["O", 0.7418, 0.3324, 0.551], ["O", 0.1635, 0.0758, 0.7387], ["O", 0.1509, 0.6464, 0.4584], ["P", 0.5535, 0.8004, 0.4053], ["P", 0.1078, 0.4201, 0.2487], ["Mg", 0.644, 0.415, 0.4286], ["O", 0.937, 0.0723, 0.7675], ["P", 0.4846, 0.4224, 0.7556], ["O", 0.4884, 0.9796, 0.8524], ["O", 0.7703, 0.5839, 0.3861], ["O", 0.5208, 0.559, 0.7744], ["O", 0.3616, 0.0032, 0.4562], ["O", 0.5937, 0.7658, 0.4568], ["P", 0.6891, 0.1621, 0.6574], ["P", 0.5891, 0.2404, 0.571], ["P", 0.647, 0.7998, 0.5919], ["O", 0.4417, 0.3801, 0.219], ["O", 0.1242, 0.4365, 0.3093], ["O", 0.3618, 0.9647, 0.3078], ["P", 0.2078, 0.3837, 0.3423], ["O", 0.2615, 0.0937, 0.5194], ["P", 0.8187, 0.2477, 0.4375], ["O", 0.8081, 0.1712, 0.4838], ["O", 0.038, 0.4568, 0.6956], ["O", 0.6135, 0.5406, 0.3133], ["O", 0.17, 0.8656, 0.7628], ["O", 0.9502, 0.0058, 0.3838], ["O", 0.2343, 0.2939, 0.5518], ["O", 0.1596, 0.7615, 0.2602], ["P", 0.0283, 0.0101, 0.4384], ["P", 0.5259, 0.9182, 0.8058], ["O", 0.3157, 0.7124, 0.9059], ["O", 0.2089, 0.7382, 0.8293], ["O", 0.2419, 0.9619, 0.6788], ["O", 0.4506, 0.2705, 0.4649], ["P", 0.6487, 0.282, 0.7456], ["P", 0.3961, 0.1266, 0.4866], ["O", 0.8922, 0.5714, 0.6747], ["Mg", 0.8752, 0.0674, 0.5287], ["O", 0.2169, 0.5019, 0.5863], ["P", 0.3816, 0.6891, 0.2471], ["O", 0.8136, 0.3675, 0.737], ["O", 0.5107, 0.7615, 0.6178], ["O", 0.4017, 0.7273, 0.5189], ["O", 0.1669, 0.2747, 0.6542], ["O", 0.7402, 0.765, 0.6221], ["O", 0.8318, 0.5197, 0.3024], ["P", 0.3164, 0.2417, 0.8422], ["O", 0.3682, 0.4813, 0.3203], ["O", 0.7601, 0.506, 0.487], ["O", 0.508, 0.1364, 0.5276], ["O", 0.7303, 0.0655, 0.6759], ["O", 0.1679, 0.7504, 0.3532], ["O", 0.9906, 0.2625, 0.5669], ["O", 0.9759, 0.6134, 0.7808], ["O", 0.6812, 0.9578, 0.8126], ["O", 0.4744, 0.9304, 0.7573], ["O", 0.249, 0.1013, 0.6077], ["O", 0.7653, 0.8541, 0.2424], ["P", 0.1839, 0.1322, 0.5596], ["P", 0.5041, 0.5339, 0.3509], ["O", 0.2336, 0.5196, 0.8423], ["O", 0.5572, 0.6894, 0.3672], ["O", 0.9556, 0.4046, 0.4384], ["P", 0.123, 0.9258, 0.7174], ["O", 0.61, 0.2132, 0.7931], ["P", 0.2219, 0.9438, 0.618], ["P", 0.0615, 0.5048, 0.4779], ["P", 0.8239, 0.496, 0.5338], ["O", 0.0827, 0.2791, 0.2344], ["P", 0.8893, 0.4417, 0.687], ["O", 0.259, 0.5352, 0.2308], ["O", 0.0009, 0.4566, 0.2331], ["Mg", 0.8841, 0.7222, 0.631], ["O", 0.0317, 0.0434, 0.56], ["O", 0.6105, 0.1347, 0.6073], ["O", 0.138, 0.4255, 0.499], ["O", 0.213, 0.6639, 0.745], ["P", 0.7799, 0.599, 0.3311], ["O", 0.8401, 0.5851, 0.5765], ["P", 0.1368, 0.3724, 0.5567], ["O", 0.8468, 0.7563, 0.3136], ["O", 0.4831, 0.4381, 0.3936], ["O", 0.2823, 0.5176, 0.699], ["O", 0.5944, 0.1952, 0.6956], ["P", 0.2449, 0.3575, 0.6964], ["O", 0.1436, 0.1629, 0.4444], ["P", 0.088, 0.1436, 0.7697], ["O", 0.5257, 0.3133, 0.595], ["O", 0.5117, 0.6814, 0.245], ["O", 0.1638, 0.2358, 0.33], ["O", 0.8715, 0.1878, 0.3934], ["P", 0.8784, 0.8161, 0.255], ["O", 0.4456, 0.7542, 0.8242], ["O", 0.0796, 0.9084, 0.4308], ["P", 0.2532, 0.8158, 0.3067], ["O", 0.7176, 0.9437, 0.5687], ["P", 0.8417, 0.0468, 0.3679], ["O", 0.1543, 0.1653, 0.8226], ["O", 0.1672, 0.3007, 0.7484], ["O", 0.3939, 0.3746, 0.705], ["O", 0.3441, 0.7231, 0.2984], ["O", 0.8481, 0.0659, 0.3137], ["O", 0.8186, 0.3216, 0.6481], ["O", 0.9739, 0.5067, 0.5242], ["O", 0.0158, 0.9497, 0.258], ["O", 0.22, 0.6843, 0.6522], ["Mg", 0.3106, 0.3513, 0.4428], ["P", 0.1918, 0.59, 0.6937], ["Mg", 0.0309, 0.1214, 0.278], ["O", 0.9782, 0.8407, 0.701], ["O", 0.3495, 0.1443, 0.8663], ["O", 0.6022, 0.6895, 0.5431], ["Mg", 0.2136, 0.8321, 0.419], ["O", 0.6105, 0.4023, 0.7376], ["O", 0.7007, 0.2675, 0.4212], ["P", 0.3012, 0.6714, 0.8509], ["O", 0.8721, 0.7002, 0.224], ["O", 0.4269, 0.8099, 0.4033], ["O", 0.2162, 0.4247, 0.3952], ["Mg", 0.3408, 0.7329, 0.5878], ["H", 0.3004, 0.8082, 0.2152], ["H", 0.4789, 0.4793, 0.2249], ["H", 0.661, 0.7818, 0.2424], ["H", 0.5058, 0.3582, 0.2357], ["H", 0.3562, 0.8112, 0.9147], ["H", 0.2952, 0.4299, 0.8579], ["H", 0.4957, 0.0705, 0.8466], ["H", 0.7413, 0.9793, 0.7836]]}, "definitions": "The barrier for holes is the channel's valence edge less the insulator's, and that for electrons is the insulator's conduction edge less the channel's. By our own rule, the glass's valence edge passes over one filled level for every 20 anions, which in oxides usually puts it 0.2 to 0.7 eV under the highest, and with nitrogen can put it further. Its conduction edge passes over up to as many empty levels that are spread over fewer than ten atoms.", "run_times": ["r²SCAN and HSE06 on the channel in our DFT code, 2 runs (3 to 12 atoms): 8 to 30 s each on 16 vCPUs (AMD EPYC, Intel Xeon).", "melt, quench and vibrations of the glass with PET-MAD, 6 runs (112 atoms): 2,535 to 2,893 s each on 4 vCPUs (AMD EPYC).", "r²SCAN relaxation of the glass in our DFT code, with no result: 626 s on 16 vCPUs (AMD EPYC).", "r²SCAN relaxation of the glass in our DFT code, 5 runs (112 atoms): 201 to 725 s each on 16 vCPUs (AMD EPYC).", "levels of the glass in our DFT code, once with HSE06 and twice with dielectric-dependent PBE0, 5 runs (112 atoms): 288 to 422 s each on 16 vCPUs (AMD EPYC).", "melt and quench of the film with PET-MAD, 16 runs (140 atoms): 1,125 to 2,765 s each on 4 vCPUs (AMD EPYC, Intel Xeon).", "relaxation of the sheet on the film with PET-MAD and D3, 16 runs (176 atoms): 482 to 892 s each on 4 vCPUs (AMD EPYC).", "r²SCAN+rVV10 relaxation of the stack in our DFT code, 16 runs (176 atoms): 70 to 193 s each on 16 vCPUs (AMD EPYC, Intel Xeon)."]}